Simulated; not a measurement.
{"what": "the C 1s and Si 2p XPS lines at a defect", "defect": "a dangling bond on C, backed by three Si", "place": "1.0 Å into the 4H-SiC from interface 2, the C face, (000-1), of 4H-SiC under SiO₂", "stack": "SiO₂ on the polar faces of 4H-SiC (model 4)", "series": ["XPS lines: the dangling bonds of one stack, in a stack of SiO₂ on the polar faces of 4H-SiC (model 4)"], "model": "The clean cell has 280 atoms and is 11.1 × 11.1 Å in the plane. It repeats 15 Å of 4H-SiC and 11 Å of amorphous SiO₂, with no vacuum. In the plane the 4H-SiC has r²SCAN's lattice constant (a = 3.078 Å). The film is one small, fully bonded network of about 2.3 g/cm³, which stands in for the glass. Interface 1 has 11 Si–O bonds to the film, with one C adatom on a hollow between three Si (the H3 site) and one C atom on a Si site of the top plane. Interface 2 has six C–Si and three C–O bonds to the film. The cell is one of 48 networks that were annealed by switching bonds under a model of springs, with eight H atoms on chosen sorts of site. The learned potential PET-MAD relaxed the lowest, and r²SCAN chose among eight for a low energy, a clean gap, a small field in the channel and a usual density. The cell was aged until 47 anneals and pushes with PET-MAD proposed nothing that r²SCAN put 0.01 eV lower. r²SCAN then relaxed its atoms and its period. A real interface has many local structures, and this is only one.", "method": "XPS binding energies by ΔSCF in VASP 6.6.1, with plane waves to 420 eV and PAW potentials, in the screened hybrid HSE06, the meta-GGA r²SCAN and the GGA PBEsol, each self-consistent. A binding energy is the total energy with one core electron taken from one atom, less the ground state's, with the atoms held. The valence electrons relax about the hole. The hole is spherical and has no spin, and the other core electrons are frozen, so there are no multiplets, spin–orbit splittings, satellites or widths. The structures were relaxed beforehand in our DFT code's HSE06. The runs have the one k-point (¼, ¼, ¼). The electron leaves the cell, and the hole's periodic images are removed by this study's own solution of Komsa and Pasquarello's model, with the layers' calculated optical permittivities. That leaves a lone hole at its nearest interface, with the thick layer on each side going on for ever, and with any layer of under 8.5 Å between them as it is. No layer has free carriers. The defect has the lowest form that a search found near its site, from starts that were built by rule or proposed by learned potentials. It's named as it was built, and its bonds show what it became. Only a few of the added and near atoms have a hole. Most near ones were picked for a bond to an added atom or for the largest change of their potential in our DFT code, so they aren't typical. Each charge has the spin that a search for lower electronic states found in our DFT code, and keeps it with the hole. Of the charges that stayed at the defect, those given are up to three that HSE06 has lowest as the Fermi level crosses the gap of 4H-SiC, with the one at its top, and the neutral one of a bare O vacancy. None under −4 was tried, and those over +4 only for some impurities and added protons. The defect's own images are removed by that model too, with static permittivities, and its cell is lined up with the clean stack at the far atoms. The PAW files are C, H, O and Si_GW. VASP's warning from BRMIX comes once, as a charged cell's run starts from neutral atoms' densities, and is harmless there. Where mixing didn't settle, a run went on by direct minimisation, and any error from FEXCP is that first try's.", "known_errors": "Against measurements, this study's HSE06 values (r²SCAN's at metals) were off on average by 0.32 eV (28.4%) in 55 shifts of atoms at interfaces or defects (with the right sign in 50 of the 51 of 0.3 eV or more), 0.33 eV (12.1%) in 16 shifts between layers (with the right sign in 16 of the 16 of 0.3 eV or more) and 0.42 eV (42% of a typical shift of 1 eV) in 38 lines counted from another element's or from a metal's Fermi level. Our marks are 25% with nine right signs in ten for each of the first two groups, and 0.5 eV for the third. By those, the first misses. Without GeO₂'s values, whose miss led us to change Ge's PAW file, the first group was 0.29 eV (26.6%) off, and the first misses. 49 more measured values have no calculated one. A measured peak's assignment to a bonding is itself often inferred, and some were measured on another shell, as Ga's and Ge's 3d. Of the shifts in the first two groups, Si's 36 were 0.20 eV (10.8%) off. As a test of the frozen core, HSE06's shifts between gas molecules were set against all-electron ΔSCF in PySCF: C 1s was, on average over 6 shifts, 0.09 eV (2%) off, mostly too large; Si 2p was, on average over 5 shifts, 0.26 eV (12%) too large. In r²SCAN, a cell of twice the area moved six shifts in three clean stacks by up to 0.04 eV (4% of a shift of 1 eV), and a 4 × 4 mesh of k-points by up to 0.01. A shift between two layers includes this model's interface dipole. Its error can only be judged from the band offsets, which have the functional's own error too. In our DFT code's HSE06 its barrier for holes from 4H-SiC into amorphous SiO₂, at its (0001) face, is 0.30 eV (11%) under the median of 4 laboratories' measurements, which span 1.1 eV. Over this study's defects the size checks average 0.02, 0.03 and 0.07 eV at charges 0, ±1 and ±2 (about 9, 3 and 6% of the initial-state changes), though far-reaching forms have none. At ±3 and ±4, where few have one, the correction for the defect's images averages 0.4 eV (25%). No higher charge has one, so those are the least sure. ", "notes": ["An unpaired electron splits the lines of the atoms that it lies on, and the values are of the mean.", "No value is given where it wasn't run, as r²SCAN's hole had drawn electrons into an empty level. That is so in HSE06 for C11 in charge 0.", "No value is given where the hole pulls an empty level under the filled ones, and draws electrons into it, which sudden photoemission need not do. That is so in r²SCAN and PBEsol for C11 in charge 0, and in PBEsol for Si27 in charge 0."], "conventions": "A shift is positive where the binding energy is higher, and counts from a layer's mean line in the clean stack: C 1s and Si 2p from that of the 4H-SiC. A mean line is that of the layer's regular inner atoms, with their mean initial state and the mean screening of up to three of them. A shift's initial-state part is that of the core's Kohn–Sham level in the ground state, and its final-state part is the rest, which comes from how the hole is screened. Each binding energy is calculated as a difference from the same line in a gas, and put on an absolute scale by the measured C 1s at 290.91 eV in CH₄ (as given in Huang, J. Chem. Theory Comput., 20, 7990, 2024) and Si 2p at 107.3 eV in SiH₄ (as given in Ozaki, arXiv:1607.05544, 2016). A shift uses no measured value. The valence edge of 4H-SiC is its bulk's, at the layer's middle in the clean stack, in each functional's own bands, and a crystal's includes spin–orbit coupling. Its distance from this cell's last filled level is our DFT code's, with r²SCAN's for PBEsol. A measurement from the Fermi level is higher by that level's height over the edge. An IAO charge is an atom's charge in our DFT code's intrinsic atomic orbitals, in HSE06, without the hole. Atoms keep their numbers in the clean stack. A depth counts from the plane that divides two layers, which an interface's own atoms can lie on either side of. Interface 1 is the Si face, (0001), of 4H-SiC under SiO₂. Interface 2 is the C face, (000-1), of 4H-SiC under SiO₂. Added atoms follow the last. A change is an atom's binding energy with the defect, less its own in the clean stack. Places in Å count from the defect's centre, with z across the layers. A size check is what a cell of twice the area, relaxed again, would add to a line's initial-state part, going by the potential at that atom in our DFT code's HSE06. The values don't include it.", "mean_lines_of_the_clean_stack": [{"line": "Si 2p", "layer": "4H-SiC", "inner_atoms": 60, "of_which_a_hole_counts_in_the_mean": 1, "shift_eV": "the zero", "Si 2p binding energy from the valence edge of 4H-SiC, eV": {"HSE06": 99.23, "r²SCAN": 99.58, "PBEsol": 99.79}, "standard_deviation_of_their_initial_state_shifts_in_PBEsol_eV": 0.1, "slope_of_the_layer's_initial_state_shifts_along_z_in_PBEsol_eV_per_nm": -0.07, "part of the line that is screening by the other layers, in the continuum model, eV": 0.04}, {"line": "C 1s", "layer": "4H-SiC", "inner_atoms": 60, "of_which_a_hole_counts_in_the_mean": 1, "shift_eV": "the zero", "C 1s binding energy from the valence edge of 4H-SiC, eV": {"HSE06": 281.5, "r²SCAN": 281.8, "PBEsol": 282.25}, "standard_deviation_of_their_initial_state_shifts_in_PBEsol_eV": 0.08, "slope_of_the_layer's_initial_state_shifts_along_z_in_PBEsol_eV_per_nm": -0.07, "part of the line that is screening by the other layers, in the continuum model, eV": 0.04}, {"line": "Si 2p", "layer": "amorphous SiO₂", "inner_atoms": 14, "of_which_a_hole_counts_in_the_mean": 3, "shift_eV": {"HSE06": 2.81, "r²SCAN": 2.87, "PBEsol": 2.66}, "Si 2p binding energy from the valence edge of 4H-SiC, eV": {"HSE06": 102.04, "r²SCAN": 102.45, "PBEsol": 102.45}, "standard_deviation_of_their_initial_state_shifts_in_PBEsol_eV": 0.2, "slope_of_the_layer's_initial_state_shifts_along_z_in_PBEsol_eV_per_nm": 0.05, "part of the line that is screening by the other layers, in the continuum model, eV": -0.17}], "the_same_atoms_in_the_clean_stack": [{"atom": "C11", "place": "0.8 Å into the 4H-SiC from interface 2", "bonds_angstrom": {"H185": 1.093, "Si27": 1.858, "Si23": 1.861, "Si24": 1.873}, "iao_charge": -1.0, "C 1s shift, eV": {"HSE06": 0.25, "r²SCAN": 0.28, "PBEsol": 0.22}, "parts_of_PBEsol's_shift_eV": {"initial_state": -0.18, "final_state": 0.4}}, {"atom": "Si27", "place": "1.4 Å into the 4H-SiC from interface 2", "bonds_angstrom": {"C13": 1.853, "C11": 1.858, "C42": 1.882, "C14": 1.908}, "iao_charge": 1.07, "Si 2p shift, eV": {"HSE06": -0.13, "r²SCAN": -0.13, "PBEsol": -0.12}, "parts_of_PBEsol's_shift_eV": {"initial_state": -0.26, "final_state": 0.14}}], "with_the_defect": [{"charge": "0", "net_spin_moment_mu_B": 1, "hirshfeld_spins_in_dft's_HSE06": {"C11": 0.59}, "Fermi levels at which our DFT code's HSE06 has it lowest of the charges that stayed at the defect, in eV over the valence edge of 4H-SiC where that layer comes nearest, in a gap of 3.13 eV": [0.0, 1.67], "place": "1.0 Å into the 4H-SiC from interface 2", "atoms_with_a_hole": [{"atom": "C11", "which": "0.0 Å from the defect's centre", "place": "1.0 Å into the 4H-SiC from interface 2", "bonds_angstrom": {"Si27": 1.834, "Si23": 1.839, "Si24": 1.845}, "bond_angles_degrees": [112, 115, 116], "iao_charge": -0.84, "size_check_eV": 0.0}, {"atom": "Si27", "which": "1.8 Å from the defect's centre", "place": "1.4 Å into the 4H-SiC from interface 2", "bonds_angstrom": {"C11": 1.834, "C13": 1.851, "C42": 1.892, "C14": 1.901}, "iao_charge": 1.06, "Si 2p shift, eV": {"HSE06": -0.15, "r²SCAN": -0.18}, "change_eV": {"HSE06": -0.02, "r²SCAN": -0.04}, "size_check_eV": 0.0}], "near_atoms_angstrom": {"C11": [0.0, 0.0, 0.0], "Si27": [1.72, 0.5, 0.4], "Si23": [-0.43, -1.75, 0.36], "Si24": [-1.24, 1.24, 0.56], "C38": [-0.41, -1.73, 2.28], "C42": [1.72, 0.52, 2.29], "Si56": [0.02, 0.0, 2.92], "C39": [-1.27, 1.25, 2.39], "C6": [-2.89, 0.81, -0.21], "O220": [-2.39, 1.02, -1.57], "C12": [-0.89, 2.92, -0.22], "C13": [2.98, -0.72, -0.19], "C14": [2.11, 2.22, -0.32], "C5": [-2.13, -2.21, -0.21], "C8": [0.85, -3.03, -0.19], "H189": [2.94, -0.72, -1.28], "Si213": [-1.39, 2.31, -1.91]}, "PBEsol's initial-state changes of the near atoms' lines, with no hole, eV": {"C11 1s": 0.44, "Si27 2p": -0.04, "Si23 2p": 0.0, "Si24 2p": -0.09, "C38 1s": 0.1, "C42 1s": 0.06, "Si56 2p": 0.03, "C39 1s": -0.02, "C6 1s": -0.03, "O220 1s": -0.02, "C12 1s": -0.02, "C13 1s": 0.01, "C14 1s": 0.0, "C5 1s": 0.0, "C8 1s": 0.03, "Si213 2p": -0.05}}, {"charge": "−1", "net_spin_moment_mu_B": 0, "Fermi levels at which our DFT code's HSE06 has it lowest of the charges that stayed at the defect, in eV over the valence edge of 4H-SiC where that layer comes nearest, in a gap of 3.13 eV": [1.68, 3.13], "place": "0.9 Å into the 4H-SiC from interface 2", "atoms_with_a_hole": [{"atom": "C11", "which": "0.0 Å from the defect's centre", "place": "0.9 Å into the 4H-SiC from interface 2", "bonds_angstrom": {"Si27": 1.785, "Si24": 1.792, "Si23": 1.795}, "bond_angles_degrees": [109, 111, 112], "iao_charge": -1.2, "C 1s shift, eV": {"HSE06": -2.11, "r²SCAN": -2.07, "PBEsol": -1.92}, "parts_of_PBEsol's_shift_eV": {"initial_state": -1.87, "final_state": -0.05}, "change_eV": {"HSE06": -2.36, "r²SCAN": -2.35, "PBEsol": -2.15}, "parts_of_PBEsol's_change_eV": {"initial_state": -1.69, "final_state": -0.46}, "size_check_eV": -0.01}, {"atom": "Si27", "which": "1.8 Å from the defect's centre", "place": "1.4 Å into the 4H-SiC from interface 2", "bonds_angstrom": {"C11": 1.785, "C13": 1.87, "C42": 1.916, "C14": 1.92}, "iao_charge": 1.05, "Si 2p shift, eV": {"HSE06": -1.12, "r²SCAN": -1.11, "PBEsol": -1.03}, "parts_of_PBEsol's_shift_eV": {"initial_state": -1.13, "final_state": 0.1}, "change_eV": {"HSE06": -0.99, "r²SCAN": -0.98, "PBEsol": -0.91}, "parts_of_PBEsol's_change_eV": {"initial_state": -0.87, "final_state": -0.04}, "size_check_eV": -0.01}], "near_atoms_angstrom": {"C11": [0.0, 0.0, 0.0], "Si27": [1.64, 0.47, 0.52], "Si24": [-1.19, 1.17, 0.66], "Si23": [-0.41, -1.68, 0.47], "C6": [-2.89, 0.8, -0.07], "C38": [-0.42, -1.76, 2.42], "C42": [1.73, 0.51, 2.43], "Si56": [0.02, -0.02, 3.03], "C12": [-0.89, 2.9, -0.09], "C14": [2.1, 2.2, -0.17], "C13": [2.97, -0.72, -0.04], "O220": [-2.48, 1.06, -1.46], "C5": [-2.13, -2.22, -0.06], "C39": [-1.28, 1.24, 2.51], "C8": [0.84, -3.04, -0.04], "Si213": [-1.4, 2.3, -1.77], "H189": [2.92, -0.73, -1.13]}, "PBEsol's initial-state changes of the near atoms' lines, with no hole, eV": {"C11 1s": -1.69, "Si27 2p": -0.87, "Si24 2p": -0.87, "Si23 2p": -0.8, "C6 1s": -0.55, "C38 1s": -0.59, "C42 1s": -0.63, "Si56 2p": -0.46, "C12 1s": -0.54, "C14 1s": -0.57, "C13 1s": -0.54, "O220 1s": -0.58, "C5 1s": -0.54, "C39 1s": -0.59, "C8 1s": -0.5, "Si213 2p": -0.57}}], "agreement_of_the_functionals_on_the_changes": {"margin": 0.1, "all methods": {"on_each_atom's_sign": {"agree": 2, "disagree": 0, "too_close_to_tell": 1}, "on_each_pair's_order": {"agree": 3, "disagree": 0}}, "r²SCAN against HSE06": {"on_each_atom's_sign": {"agree": 2, "disagree": 0, "too_close_to_tell": 1}, "on_each_pair's_order": {"agree": 3, "disagree": 0}, "mean_difference": 0.0, "mean_absolute_difference_as_percent_of_the_mean_size": 1.2, "mean_absolute_difference_in_changes_between_atoms_as_percent_of_their_mean_size": 1.3}, "PBEsol against HSE06": {"on_each_atom's_sign": {"agree": 2, "disagree": 0}, "on_each_pair's_order": {"agree": 1, "disagree": 0}, "mean_difference": 0.145, "mean_absolute_difference_as_percent_of_the_mean_size": 8.7, "mean_absolute_difference_in_changes_between_atoms_as_percent_of_their_mean_size": 9.5}}, "median minutes for one hole on 32 CPUs, with each functional starting from the last one's orbitals": {"PBEsol": 3.4, "r²SCAN": 5.0, "HSE06": 20.5}, "run_times": ["single points of the ground state in VASP, in PBEsol, then r²SCAN, then HSE06, 3 runs (279 to 280 atoms): 1,542 to 4,579 s each on 32 vCPUs (AMD EPYC).", "single points with a core hole in VASP, in PBEsol, then r²SCAN, then HSE06, 10 runs (279 to 280 atoms): 983 to 2,687 s each on 32 vCPUs (AMD EPYC, Intel Xeon).", "single points with a core hole in VASP, in PBEsol, then r²SCAN (279 atoms): 1,008 s on 32 vCPUs (AMD EPYC)."]}